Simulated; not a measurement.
{"formula": "Ba6Pt2PI3", "space_group": "C2/m", "property": "plasma frequency and Fermi velocity", "method": {"name": "r²SCAN+rVV10", "program": "The DFT code and BoltzTraP2 26.3.1", "known_error": "In our tests on 28 metals, its plasma frequencies missed the measured ones by 13% in the median and were mostly too high, most of all in the magnets Fe and FeSn, at 1.7 and 2.6 times the measured."}, "notes": ["BoltzTraP2 interpolated the bands from 144 irreducible k-points. The sums over the Fermi surface are at 300 K, without spin–orbit coupling. The plasma frequency is Drude's, unscreened. All electrons are taken to have one mean free path λ, which isn't calculated. Correlations that make electrons heavier are left out.", "These are the figures of the magnetic order that is given, and can change much with that order."], "caution": "The crystal's structure or ground state is in some doubt; see the notes after the results.", "values": {"plasma_frequency_eV": 1.21, "rms_fermi_velocity_1e5_m_per_s": 1.87, "resistivity_times_mean_free_path_1e-16_ohm_m2": 66.2, "lowest_plasma_frequency_eV": 1.01, "highest_plasma_frequency_eV": 1.43, "resistivity_times_mean_free_path_along_best_axis_1e-16_ohm_m2": 48.4, "resistivity_times_mean_free_path_along_worst_axis_1e-16_ohm_m2": 91.0, "spin_polarisation_of_current_percent": 15}, "structure": {"cell": {"a": 7.996, "b": 13.859, "c": 8.796, "beta": 107.76}, "sites": [["Ba", "4i", 0.268, 0, 0.7989], ["Ba", "8j", 0.2344, 0.1676, 0.2016], ["Pt", "4g", 0, 0.333, 0], ["P", "2a", 0, 0, 0], ["I", "2d", 0, 0.5, 0.5], ["I", "4h", 0, 0.1647, 0.5]], "relaxed_in": "r²SCAN+rVV10", "starting_structure": "a calculated one from the Alexandria database"}, "ground_state": {"method": "r²SCAN+rVV10", "program": "dft", "energy_above_hull_meV_per_atom": 33, "magnetic_order": "ferromagnetic", "kind_of_order_is_decided_in_this_method": false}, "notes_on_the_results": {"notes": ["The plasma frequency is 1.43 eV along [101], 1.15 at 5° from [10−1] and 1.01 along b, with a root mean square of 1.21.", "The resistivity times λ is 48.4 × 10⁻¹⁶ Ω m² at 3° from [101], 73.1 at 3° from [10−1] and 91.0 along b, with a harmonic mean of 66.2.", "The mean plasma frequency is 0.91 eV for the majority spin and 0.79 eV for the minority spin, which add in squares. In these sums the two spins have 0.32 and 0.30 states per eV and atom, with root-mean-square velocities of 1.97 and 1.75 × 10⁵ m/s. With one relaxation time, the current's spin polarisation is 15%, in favour of the majority spin.", "The remaining notes are on the crystal's structure and ground state.", "DFT often gives a metal weak moments that the real one lacks, so this one's may not be real.", "The moments vanish in a run with spin–orbit coupling, so the magnetic order that is given may exist only without it."]}, "run_times": {"this_property": ["r²SCAN+rVV10 single point with band energies, 3 runs (12 atoms, 200 k-points, spin-polarised): from 63 s (bands at 55 k-points) to 2.1 min (bands at 320 k-points) on 16 vCPUs (Intel Xeon), summing to 5.0 min.", "BoltzTraP2, band interpolation and Boltzmann transport, 2 runs (12 atoms, 7 bands): 3 s (55 irreducible k-points) and 3 s (144 irreducible k-points) on 4 vCPUs (Intel Xeon).", "Together these used 81 vCPU-minutes."]}}